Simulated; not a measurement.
{"step": "Ir(CH2CHCH2)(CO)2* → Ir(CH2CHCH2)(CO)* + CO*", "face": "IrSi(011)", "about": "Part of a network of reactions for the thermal atomic layer deposition of IrSi on itself. The slab was cut from the crystal at rev-vdW-DF2's lattice (a = 5.556, b = 3.295, c = 6.265 Å), and is 7.4 Å thick, with its lowest 50% of atoms held and Si outermost. In rev-vdW-DF2 it had the lowest surface energy, by only 1 to 3%, of 38 endings of 9 low-index faces that aren't polar, each in its smallest cell, at chemical potentials midway between those of the film's equilibria with its two neighbouring solids. In rev-vdW-DF2's tests of this slab with Cl, CO and an adatom, a finer k-mesh than the energies' moved an energy of adsorption by up to 0.03 eV (1.6%), and more held layers by 0.07 eV (4.1%), where the percentages are of those energies' mean size.", "method": "Plane-wave PAW DFT in our DFT code. rev-vdW-DF2 made the structures and vibrations, from starts that learned potentials proposed, and r²SCAN+rVV10, optB88-vdW and RPBE are single points on those structures. optB88-vdW is close kin to rev-vdW-DF2, so their agreement shows little, and RPBE has no dispersion, so it binds large fragments too weakly. A star marks what is adsorbed. Each fragment is alone in its cell on a clean face, where a film that grows is crowded and rough. Energies are electronic, with no zero-point energy unless they say so. The slab is Ir48Si48, with its lowest 48 atoms held, in a cell of 1.57 nm² by 25 Å, with a dipole correction. Its k-mesh is 2×2 shifted for structures and 2×2 shifted for energies, which are extrapolated from a Gaussian smearing of 0.2 eV. Each energy had a search for lower electronic states. rev-vdW-DF2's also tested for a magnet, and the other methods have spin only where it found one. Wavenumbers are with the slab held still, so by the reduced mass the stretch of a bond to one of its atoms is too low, by up to about half where that atom is much the lighter. Reactants and products are each at their lowest found, and apart, from runs that aren't among those timed here. Atoms count as bonded within 1.22 times the sum of their covalent radii plus 0.1 Å, and hollows of different stacking aren't told apart.", "search": "The learned potential PET-MAD began 18 scans and 40 guesses with the bonds half made, and refined the lowest, which it also tried at 24 other places. Another learned potential climbed from 32 copies of the lowest tops. DFT tried 2 of the lowest paths, and a lower one may exist. Moves between sites and conformers are taken to be faster than the step. One calculator jumped between all these structures, which is the likely cause of any warning on its trajectory's energy.", "known_errors": ["Against 15 barriers of small molecules on Ru, Rh, Ir and NiAl, derived from measurements (three are those of functionals that match molecular beams, one of them RPBE), the mean absolute error was 0.41 eV (46% of the mean size) in rev-vdW-DF2, 0.50 (55%) in r²SCAN+rVV10, 0.35 (39%) in optB88-vdW and 0.16 (18%) in RPBE. On average rev-vdW-DF2 put the 7 from the gas 0.56 eV (77%) too low, the 5 splittings on the surface 0.29 eV (31%) too low and the 3 recombinations 0.28 eV (22%) too high. In rev-vdW-DF2, 29 differences between them of over 0.2 eV (0.87 on average) were 58% off, and 86% had the right sign. So rev-vdW-DF2 missed our pass mark (0.2 eV and 25%, with differences under 50% off and 85% right in sign). RPBE met it. Trends between faces are barely tested. No measured case had a halogen, a precursor or a large ligand, or was on Mo or a silicide.", "In all 26 whole reactions that were checked against tabulated enthalpies (of metal halides, carbonyls and RuO₄), all four methods put the way from the gaseous precursor to the film too far uphill, by a mean 1.6 to 1.9 eV a molecule (47% to 57% of the mean size). Their spread doesn't show this error, and how it's shared among the steps is unknown.", "A random 162 steps were searched again on PET-MAD alone, about three times as hard and from another seed. In rev-vdW-DF2 its top was over 0.1 eV lower (about 14% of a typical barrier) in 24, and that much higher in 11. Only 10 of the lower ones were converged saddles that lead to the products, and those were at most 0.5 eV lower.", "As a test of the program alone, VASP made r²SCAN+rVV10 single points on the same structures for 1099 steps of smaller fragments without spin. Its barriers differed from our DFT code's by a mean 0.004 eV (0.6% of their mean size), and by at most 0.03."], "outcome": "The top is a saddle that was converged on DFT's forces, with a negative curvature along its mode. DFT relaxations from its two sides gave the structures before and after it. Those could stop at 0.05 eV/Å, so either may be a shelf and no true minimum.", "top_above_the_reactants_eV": {"rev-vdW-DF2": 0.6, "r²SCAN+rVV10": 0.76, "optB88-vdW": 0.57, "RPBE": 0.49, "range": "0.27 eV, 45% of their mean size (0.19 eV without RPBE)"}, "reaction_energy_eV": {"rev-vdW-DF2": -0.24, "r²SCAN+rVV10": -0.2, "optB88-vdW": -0.25, "RPBE": -0.3, "range": "0.10 eV, 40% of their mean size (0.05 eV without RPBE)", "signs": "agree"}, "rates": {"about": "By transition-state theory, at kT/h over the highest in free energy of the top and the two sides, with no tunnelling, diffusion or count of equivalent paths. Where two fragments meet, a constant is per site, and is to be multiplied by both coverages. The adsorbate's atoms vibrate harmonically on a rigid slab, with imaginary modes and those under 50 cm⁻¹ raised to that, which understates the entropy of what is loosely bound.", "°C": [200, 300, 400], "forward": {"rev-vdW-DF2_zero_point_change_to_the_top_eV": -0.01, "rev-vdW-DF2_prefactor_over_the_top_at_300_°C_per_s": "3.7e+12", "log10_rate_constant_per_s": {"rev-vdW-DF2": [6.3, 7.4, 8.1], "r²SCAN+rVV10": [4.6, 6.0, 7.0], "optB88-vdW": [6.6, 7.7, 8.4], "RPBE": [7.4, 8.3, 8.9], "range": [2.8, 2.3, 1.9], "range_without_RPBE": [2.0, 1.7, 1.4]}}, "backward": {"rev-vdW-DF2_zero_point_change_to_the_top_eV": 0.0, "rev-vdW-DF2_prefactor_over_the_top_at_300_°C_per_s": "2.6e+12", "log10_rate_constant_per_s": {"rev-vdW-DF2": [3.4, 5.0, 6.1], "r²SCAN+rVV10": [2.2, 4.0, 5.2], "optB88-vdW": [3.7, 5.3, 6.3], "RPBE": [3.9, 5.4, 6.4], "range": [1.7, 1.4, 1.2], "range_without_RPBE": [1.5, 1.3, 1.1]}}}, "in_rev-vdW-DF2": {"apart": {"Ir(CH2CHCH2)(CO)2*": "Ir to 4 Ir and 2 Si; C to 1 Si; C to 1 Ir", "Ir(CH2CHCH2)(CO)*": "Ir to 4 Ir and 2 Si; C to 1 Si", "CO*": "C to 2 Ir"}, "along_the_path": {"before": {"eV_against_the_top_on_the_structures_mesh": -0.09, "parting_Ir1–C10_Å": 2.11, "bonded": "Ir to 3 Ir and 2 Si; C to 1 Si; C to 1 Ir"}, "top": {"eV_against_the_top_on_the_structures_mesh": 0.0, "parting_Ir1–C10_Å": 2.55, "bonded": "Ir to 3 Ir and 2 Si; C to 1 Si; C to 1 Ir"}, "after": {"eV_against_the_top_on_the_structures_mesh": -0.05, "parting_Ir1–C10_Å": 3.02, "bonded": "Ir to 3 Ir and 2 Si; C to 1 Si; C to 1 Ir"}}, "at_the_top": {"bonds_to_the_slab_Å": {"Ir1–Si(s)": [2.49, 2.87], "Ir1–Ir(s)": [2.84, 2.87, 3.08], "C2–Si(s)": [1.91], "C10–Ir(s)": [1.93]}, "own_bonds_Å": {"Ir1–C5": 2.31, "C2–C5": 1.52, "Ir1–C7": 2.19, "C5–C7": 1.42, "C10–O11": 1.17, "Ir1–C12": 1.85, "C12–O13": 1.16}, "bader_charge_e": -0.85, "bader_charges_e": {"Ir1": 0.15, "C2": -0.62, "C5": -0.06, "C7": -0.09, "C10": 0.89, "O11": -1.12, "C12": 0.94, "O13": -1.1}, "work_function_eV": {"clean": 4.95, "with_it": 4.85}, "d_band_centre_of_the_bonded_atoms_when_clean_eV": -2.12, "largest_move_of_a_slab_atom_Å": 0.36, "wavenumbers_cm-1": "98i 44 66 77 82 109 112 117 156 221 285 326 394 403 425 451 469 517 521 576 689 774 854 879 971 1039 1083 1158 1220 1357 1382 1458 1895 1983 2917 2985 3021 3040 3098", "structure_Å": "Ir1 0.00 0.00 1.28; C2 2.64 -1.91 2.16; H3 3.60 -1.63 2.63; H4 2.43 -2.95 2.46; C5 1.55 -0.99 2.68; H6 0.92 -1.42 3.46; C7 1.66 0.43 2.64; H8 2.53 0.88 2.16; H9 1.28 1.01 3.48; C10 -1.47 -2.08 1.41; O11 -1.41 -2.76 2.36; C12 -1.03 0.49 2.73; O13 -1.62 0.81 3.68; Si(s) -0.12 -0.10 -1.58; Ir(s) 0.06 2.23 -0.83; Ir(s) 2.11 0.30 -0.60; Ir(s) -2.03 -1.31 -0.26; Si(s) -1.86 1.13 0.07; Si(s) 2.83 -1.90 0.26"}}, "run_times": ["a search for a fragment's poses with the learned potential PET-MAD (109 atoms): 1,161 s on 16 vCPUs (AMD EPYC).", "a search for a step's saddles with the learned potential PET-MAD (109 atoms): 1,686 s on 16 vCPUs (AMD EPYC).", "rev-vdW-DF2 search for a saddle and its ends in our DFT code, with the learned potential PET-MAD choosing the steps (109 atoms): 702 s on 16 vCPUs (AMD EPYC).", "rev-vdW-DF2 relaxation of a slab in our DFT code (96 atoms): 55 s on 16 vCPUs (AMD EPYC).", "rev-vdW-DF2 single point on a slab in our DFT code, with a search for lower electronic states, 3 runs (96 to 109 atoms): 29 to 324 s each on 16 vCPUs (AMD EPYC).", "r²SCAN+rVV10 single point on a slab in our DFT code, with a search for lower electronic states, 2 runs (96 to 109 atoms): 116 to 158 s each on 16 vCPUs (AMD EPYC).", "optB88-vdW single point on a slab in our DFT code, with a search for lower electronic states, 2 runs (96 to 109 atoms): 31 to 107 s each on 16 vCPUs (AMD EPYC, Intel Xeon).", "RPBE single point on a slab in our DFT code, with a search for lower electronic states, 2 runs (96 to 109 atoms): 21 to 31 s each on 16 vCPUs (AMD EPYC).", "searches for saddles and their ends with a learned potential, and not DFT (109 atoms): 36 s on one shared H100.", "rev-vdW-DF2 force constants of an adsorbate by finite differences in our DFT code, 3 runs (109 atoms): 566 to 2,873 s each on 16 vCPUs (AMD EPYC, Intel Xeon)."]}